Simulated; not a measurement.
{"formula": "Sc6SiTe5", "space_group": "C2/m", "property": "magnetic moments under pressure", "method": {"name": "r²SCAN, from cells of slightly less and more volume with the shape and atoms relaxed, at 0 K", "program": "dft", "known_error": "In our tests of r²SCAN on three strongly magnetic metals, the net moment's fall with pressure was within 12% of the measured one in two of them, but three times too small in YFe₂, and in 29 crystals whose d ln m/d ln V was 1 or more, another meta-GGA found no magnetic order in half, and typically differed by a factor of two in the rest."}, "notes": ["The values leave out spin–orbit coupling."], "caution": "The crystal's structure or ground state is in some doubt; see the notes after the results.", "values": {"log_moment_slope_with_log_volume": 11.5, "hydrostatic_bulk_modulus_GPa": 62.3}, "structure": {"cell": {"a": 7.157, "b": 12.389, "c": 7.135, "beta": 109.5}, "sites": [["Sc", "4i", 0.2188, 0, 0.7675], ["Sc", "8j", 0.2237, 0.1489, 0.2268], ["Si", "2a", 0, 0, 0], ["Te", "2d", 0, 0.5, 0.5], ["Te", "4g", 0, 0.3349, 0], ["Te", "4h", 0, 0.1751, 0.5]], "relaxed_in": "r²SCAN", "starting_structure": "a guess, made by putting other elements into another crystal's structure, and relaxing or resizing it with learned potentials"}, "ground_state": {"method": "r²SCAN", "program": "dft", "energy_above_hull_meV_per_atom": 4, "magnetic_order": "ferromagnetic", "kind_of_order_is_decided_in_this_method": false}, "notes_on_the_results": {"notes": ["With 2% less and more volume (steps of 0.02 in ln V), and the shape and atoms relaxed, in the same magnetic order, the pressure changes by +1.30 and −1.19 GPa, which is a bulk modulus of 62.3 GPa. Each 1% of volume changes a by 0.33%, b by 0.34% and c by 0.32%, and the angles too.", "The integral of the spin density's size, which is 0.09 μB per atom, changes by −27.34% when squeezed and by +18.57% when stretched, so d ln m/d ln V is 11.48. The net moment changes by −0.283 and +0.190 μB per formula unit.", "The remaining notes are on the crystal's structure and ground state.", "The magnetic order is undecided, since the lowest states are too close to rank with confidence. DFT often gives a metal weak moments that the real one lacks, so this one's may not be real."]}, "run_times": {"this_property": ["r²SCAN relaxation in a fixed cell, 7 runs (12 atoms, 288 k-points, spin-polarised): from 48 s (1 step) to 1.7 min (4 steps) on 16 vCPUs (AMD EPYC), summing to 10 min."]}}